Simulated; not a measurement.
{"what": "The passage of one H₂O molecule from the gas through graphene with a divacancy whose 4 rim atoms are replaced by O.", "series": ["Gases through graphene with a divacancy whose 4 rim atoms are replaced by O (the gas changes)", "H₂O through openings in graphene (the opening changes)"], "method": "Plane-wave PAW DFT in VASP 6.6.1, with Gaussian smearing of 0.05 eV, and a correction of the energy for the cell's dipole. Structures, and every value that names no other method, are from r²SCAN+rVV10 on a shifted 2×2 k-mesh, at its own lattice constant. Structures, paths and vibrations are on quicker settings (450 eV, coarser grids and softer datasets), and the values under energies are single points at 500 eV. At each minimum and top the next lower total moment was tried too. So was the next higher, if the free guest and the empty sheet have that much, if moments were opposed, or if the gap for turning a spin was under 1.2 eV. Where a low-lying state had two or more unpaired electrons on separate atoms, one start with those opposed was tried as well. The values of HSE06+D3(BJ), rev-vdW-DF2, RPBE+D3(0) are single points at those structures, from r²SCAN+rVV10's lowest spin state and any of another total within 0.4 eV, and not their own minima or saddles. D3 is added by the library dftd3, with no three-body term. Each value under energies includes the change that r²SCAN+rVV10 gave on a shifted 4×4 k-mesh. The periodic cell is neutral, with one guest, and the sheet free-standing, with no substrate or field. Spin is collinear, with no spin–orbit coupling. Energies are static, with no zero-point or thermal terms, except where they say so.", "search": "The learned potential PET-MAD-S 1.6 proposed the structures. It relaxed the gas from 36 random places and turns within the sheet, each at a fixed height and within 2.1 Å of the defect's middle, and from ten above it. From 4 of the lowest of those in which the gas and the sheet stayed whole, it pulled the gas out to both sides, which gave 4 whole ways through. r²SCAN+rVV10 followed the lowest 2 unlike ones from end to end, by our own optimiser: each image was relaxed across the path, with a spring to its proposed place, and the saddles of any highest humps were then converged with no spring. A saddle's order was tested only in the gas's own vibrations. Minima were relaxed in r²SCAN+rVV10 with every atom free and the cell fixed. No way was tried on which the gas comes out in pieces or changes atoms with the sheet, and reactions weren't searched for, so a lower route or minimum may exist.", "lab_check": "This kind missed four of its five marks against measurements, in r²SCAN+rVV10, one of them only for want of two rates. The barriers out of bilayer silica's cage for Ar, Kr and Xe are 1% under, 11% over and 22% over those that we infer from release temperatures on Ru (Zhong et al., Adv. Funct. Mater. 29, 1806583), so their rise from Ar to Xe is 57% too steep. Ten wells on graphene are 19% deeper in all than values scaled from graphite's, and neon's twice as deep. Three wells' heights are within 4%. Of twelve measured limits on rates through perfect sheets, ten are met, and for two we have no rate. We found no measured barrier for a known vacancy, boundary or hole, so those are unchecked.", "known_errors": "The search can miss a lower path or minimum. Eight random cases were searched again, harder and from another seed: seven gave the same within 2 meV, and one a top 16% higher. In cells 1.8 times as large, three cases on graphene and h-BN had tops and wells within 7%. The other functionals are at the main one's lattice constant, so part of their spread is strain. In graphene and h-BN, RPBE gains about 0.8 eV for each Å by which the sheet's bonds lengthen in all, which can be most of a low barrier, and rev-vdW-DF2 a third of that. On the chalcogenides that turns the relaxations' noise into up to 0.01 eV, or all of helium's well. ", "definitions": "Energies count from the free, relaxed gas and the empty sheet, unless they say otherwise. The path runs from above the sheet to below it. A height is that of the gas's centre of mass over the sheet's middle plane, as that lies about the opening. A well is a minimum in which the gas is whole, and none of its atoms lies within 1.2 times their covalent radii's sum of one of the sheet's. A minimum that fails that test counts as bonded, but for a noble gas's. The energy that is simply called the well's is that of the lowest before the path's first hump, or where the faces are alike, of any deeper one after its last, whose mirror image would come first. One within the opening is any between the first and last humps, and can lie outside the sheet. The contacts are the shortest, and the tightest for the atoms' covalent radii, and needn't be whole shells. An element's widening is the mean move, away from the gas and within the sheet's plane, of its atom that is nearest to the gas and any up to 0.3 Å further. A tilt is the angle of the line from its O to the mean of its H from the upward normal.", "empty_sheet": {"cell": "C66O4", "lattice_constant_A": 2.456, "faces_are_alike": true, "widest_straight_channel_radius_to_the_nuclei_A": 1.9, "buckling_A": 0.0, "cell_moment_muB": 0, "about": "It was relaxed from the lowest form that an earlier search, in our DFT code, had found from starts near the plain cut. One whose atoms have hopped to other sites could be lower.", "largest_move_as_the_opening_relaxed_A": 0.1}, "free_gas": {"bonds_A": ["O–H 0.964", "O–H 0.964"], "moment_muB": 0}, "energies": {"top_over_the_free_gas_eV": {"r²SCAN+rVV10": 4.07, "HSE06+D3(BJ)": 4.27, "rev-vdW-DF2": 4.0, "RPBE+D3(0)": 4.15}, "well_over_the_free_gas_eV": {"r²SCAN+rVV10": -0.282, "HSE06+D3(BJ)": -0.212, "rev-vdW-DF2": -0.227, "RPBE+D3(0)": -0.221}, "top_over_the_well_eV": {"r²SCAN+rVV10": 4.35, "HSE06+D3(BJ)": 4.48, "rev-vdW-DF2": 4.23, "RPBE+D3(0)": 4.37}}, "agreement": {"top_over_the_free_gas": "The 4 functionals span 0.27 eV (7% of r²SCAN+rVV10's value), and agree on the sign.", "well_over_the_free_gas": "The 4 functionals span 0.070 eV (25% of r²SCAN+rVV10's value), and agree on the sign."}, "the_gas's_vibrations_per_cm": {"about": "Harmonic, with the sheet held still, and negative where imaginary. Those under about 100 are within the noise.", "free": [1612, 3812, 3924], "at_the_top": [64, 403, 485, 631, 709, 1642, 3848, 3949], "along_the_path": -225}, "what_zero_point_energy_would_add_to_the_top_eV": 0.148, "rates": {"about": "Passages a second through one opening, from the gas at 1 bar, by harmonic transition-state theory with no tunnelling: the prefactor times exp(−top/kT). The prefactor has the ideal gas's free energy, and its vibrations and zero-point energy, free and at the top, with the sheet held still and soft or imaginary modes taken as at least 50 cm⁻¹. It counts one saddle, however many alike there are, and assumes that the opening is empty, so it's rough, by a factor of ten or more. A method whose rate would exceed that at which the gas arrives at the channel is left out.", "at_25_C": {"the_gas's_entropy_J_per_mol_K": 189, "log10_of_arrivals_per_s": 8.6, "log10_of_the_prefactor_per_s": 2.9, "log10_of_the_rate_per_s": {"r²SCAN+rVV10": -65.9, "HSE06+D3(BJ)": -69.3, "rev-vdW-DF2": -64.7, "RPBE+D3(0)": -67.3}, "spread_in_decades": 4.6}, "at_400_C": {"the_gas's_entropy_J_per_mol_K": 217, "log10_of_arrivals_per_s": 8.4, "log10_of_the_prefactor_per_s": 4.1, "log10_of_the_rate_per_s": {"r²SCAN+rVV10": -26.4, "HSE06+D3(BJ)": -27.9, "rev-vdW-DF2": -25.9, "RPBE+D3(0)": -27.0}, "spread_in_decades": 2.0}}, "well_before_the_top": {"height_A": 2.4, "from_the_axis_A": 0.19, "tilt_degrees": 131, "own_bonds_A": ["O–H 0.964", "O–H 0.967"], "closest_contacts_A": ["H to O 2.26", "H to O 2.26", "H to O 2.58", "H to O 2.58", "O to O 3.00"], "bader_charge_e": 0.0, "largest_move_of_a_sheet_atom_A": 0.03, "cell_moment_muB": 0}, "top_of_the_path": {"height_A": -0.01, "from_the_axis_A": 0.23, "tilt_degrees": 100, "own_bonds_A": ["O–H 0.958", "O–H 0.957"], "closest_contacts_A": ["H to O 1.64", "H to O 1.82", "O to O 2.18", "O to O 2.20", "O to O 2.35"], "bader_charge_e": 0.01, "widening_A": {"O": 0.14}, "largest_move_of_a_sheet_atom_A": 1.02, "cell_moment_muB": 0, "energy_of_deforming_the_sheet_alone_eV": 2.33}, "path": {"about": "In r²SCAN+rVV10 on the quicker settings and the coarser mesh, with the smearing's entropy. Here energies count from the first image, in which the gas is already near the sheet, at about -0.12 eV from the free gas. The images include the saddles that were climbed. The others are only roughly relaxed, on springs, and can lie a few per cent over those. Of two humps that mirror each other only one was climbed.", "images_height_A": [3.54, 3.0, 2.46, 1.98, 1.48, 0.94, 0.48, -0.01, -0.52, -0.99, -1.53, -2.04, -2.47, -3.01, -3.55], "images_eV": [0.0, -0.09, -0.17, -0.06, 0.56, 2.0, 3.57, 4.13, 3.43, 1.82, 0.47, -0.09, -0.17, -0.09, 0.0], "images_tilt_degrees": [122, 123, 129, 139, 128, 111, 102, 100, 73, 60, 50, 38, 57, 61, 61], "saddles": [{"height_A": -0.01, "eV": 4.13}], "other_paths_tops_eV": [4.2]}, "structures": {"about": "Cartesian positions in Å, from r²SCAN+rVV10, of the guest and then of 24 of the sheet's atoms about its way.", "cell": [[14.737, 0.0, 0.0], [-7.368, 12.762, 0.0], [0.0, 0.0, 14.0]], "empty": ["C -1.78 2.49 0.00", "O -0.58 1.81 0.00", "C -1.82 3.89 0.00", "C 1.82 -3.89 0.00", "O 0.58 -1.81 0.00", "C 1.78 -2.49 0.00", "O 1.86 0.40 0.00", "C 3.05 -0.30 0.00", "C 0.63 2.49 0.00", "C 1.84 1.79 0.00", "C 0.63 3.90 0.00", "C 2.99 -1.72 0.00", "C 4.28 0.37 0.00", "C 3.07 2.50 0.00", "C 4.30 1.79 0.00", "C -4.28 -0.37 0.00", "C -3.07 -2.50 0.00", "C -3.05 0.30 0.00", "O -1.86 -0.40 0.00", "C -2.99 1.72 0.00", "C -0.63 -3.90 0.00", "C 0.60 -4.62 0.00", "C -1.84 -1.79 0.00", "C -0.63 -2.49 0.00"], "well_before_the_top": ["O 0.17 -0.16 2.44", "H -0.63 0.35 2.62", "H 0.24 -0.16 1.47", "C -1.79 2.49 0.01", "O -0.58 1.81 0.02", "C -1.82 3.89 0.01", "C 1.82 -3.89 -0.01", "O 0.58 -1.81 -0.03", "C 1.79 -2.49 -0.01", "O 1.86 0.41 -0.01", "C 3.05 -0.30 0.00", "C 0.63 2.49 0.01", "C 1.84 1.79 0.01", "C 0.63 3.91 0.01", "C 2.99 -1.72 -0.01", "C 4.28 0.37 0.00", "C 3.07 2.50 0.01", "C 4.30 1.79 0.01", "C -4.28 -0.37 0.00", "C -3.07 -2.50 -0.01", "C -3.05 0.30 0.00", "O -1.86 -0.41 -0.01", "C -2.99 1.72 0.00", "C -0.63 -3.90 -0.01", "C 0.60 -4.62 -0.01", "C -1.84 -1.79 -0.01", "C -0.63 -2.49 -0.02"], "top_of_the_path": ["O 0.24 -0.17 0.01", "H -0.27 0.34 0.64", "H -0.22 -0.01 -0.82", "C -1.81 2.52 0.27", "O -0.63 1.94 0.73", "C -1.83 3.91 0.21", "C 1.83 -3.91 -0.23", "O 0.64 -2.06 -0.99", "C 1.79 -2.52 -0.34", "O 2.10 0.48 0.97", "C 3.07 -0.29 0.34", "C 0.65 2.50 0.53", "C 1.88 1.80 0.60", "C 0.64 3.91 0.35", "C 2.94 -1.70 0.00", "C 4.30 0.37 0.22", "C 3.09 2.52 0.38", "C 4.31 1.80 0.30", "C -4.30 -0.37 -0.20", "C -3.07 -2.51 -0.34", "C -3.08 0.31 -0.26", "O -1.99 -0.42 -0.70", "C -2.98 1.72 0.00", "C -0.64 -3.93 -0.38", "C 0.60 -4.63 -0.31", "C -1.84 -1.81 -0.53", "C -0.62 -2.53 -0.60"]}, "run_times": ["r²SCAN+rVV10 relaxations of the perfect sheet's unit in VASP, at eight lattice constants (2 atoms): 292 s on 8 vCPUs (AMD EPYC).", "r²SCAN+rVV10 relaxation in VASP, with any trials of other spin states, 5 runs (70 to 73 atoms): 1,298 to 4,689 s each on 16 vCPUs (AMD EPYC).", "r²SCAN+rVV10 relaxation in VASP, with any trials of other spin states (3 atoms): 185 s on 8 vCPUs (AMD EPYC).", "a search for resting places and paths, by the learned potential PET-MAD-S 1.6 (73 atoms): 710 s on 8 vCPUs (AMD EPYC).", "r²SCAN+rVV10 relaxation of one image across its path, in VASP, 31 runs (73 atoms): 363 to 2,152 s each on 16 vCPUs (AMD EPYC, Intel Xeon).", "r²SCAN+rVV10 search for a saddle in VASP, with the guest's vibrations and any trials of other spin states there, 2 runs (73 atoms): 5,735 to 5,897 s each on 16 vCPUs (AMD EPYC).", "single points in VASP, with any trials of other spin states, by r²SCAN+rVV10, rev-vdW-DF2, RPBE+D3(0), 3 runs (70 to 73 atoms): 3,358 to 6,875 s each on 16 vCPUs (AMD EPYC, Intel Xeon).", "single points in VASP, with any trials of other spin states, by r²SCAN+rVV10, HSE06+D3(BJ), 3 runs (70 to 73 atoms): 2,780 to 3,707 s each on 32 vCPUs (AMD EPYC, Intel Xeon).", "single points in VASP, with any trials of other spin states, by r²SCAN+rVV10 (70 atoms): 2,385 s on 16 vCPUs (Intel Xeon).", "the guest's vibrations by finite differences, in r²SCAN+rVV10, in VASP (3 atoms): 719 s on 8 vCPUs (AMD EPYC).", "single points in VASP, with any trials of other spin states, by r²SCAN+rVV10, rev-vdW-DF2, RPBE+D3(0) (3 atoms): 199 s on 8 vCPUs (AMD EPYC).", "single points in VASP, with any trials of other spin states, by r²SCAN+rVV10, HSE06+D3(BJ) (3 atoms): 181 s on 8 vCPUs (AMD EPYC).", "single points in VASP, with any trials of other spin states, by r²SCAN+rVV10 (3 atoms): 125 s on 8 vCPUs (AMD EPYC)."]}